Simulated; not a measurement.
{"film": "amorphous ZnSnO₃", "guest": "Cr", "charge": "+3", "method": "Plane-wave PAW DFT in our DFT code, at Γ, in fixed periodic cells with one added atom of the guest. Many starts were proposed by a learned potential, and r²SCAN found every structure here, with a cutoff of 330 eV, coarse grids and a held total spin. Energies are single points at those structures, with a free spin and the program's search for lower electronic states, in r²SCAN, r²SCAN+rVV10 and PBEsol at 570 eV, and in HSE06 and DD-PBE0 at 510 eV. (The cutoffs are smooth, and the program's warnings quote their upper ends, 10% higher.) Another method may prefer another site, spin or path than r²SCAN's. DD-PBE0 is PBE0 with 1/ε∞ of exact exchange, here 0.24. A full shell with a wide gap was tested for a magnetic state only in r²SCAN. There is no spin–orbit coupling, and no thermal or zero-point term. A cell's highest filled and lowest empty Kohn–Sham levels are given where they lie at the guest, shifted for its images, which can put them outside the gap.", "cells": "The film is modelled by 6 periodic cells, with no surface, which were chosen from 8 for a low energy and a wide gap. First the learned potential PET-MAD-S 1.6 quenched them from the melt at a median rate of about 60 K/ps, with springs to keep hot anions from pairing. r²SCAN, in an earlier build of our DFT code, then aged each by keeping whichever of over 100 local disturbances lowered it, and r²SCAN+rVV10 relaxed it to zero stress. This record uses 2 of them.", "check_against_measurements": "This film and charge haven't been checked. In the method's main check, which it missed, singly charged ions' barriers in SiO₂ and As₂Se₃ were about a quarter too low. Six looser comparisons were from 56% too low to 31% too high, and four disputed or doubtful measurements were missed by factors of 2 to 9.", "known_errors": "Cells' barriers scatter by a median 21% of their mean. A missed chain leaves a barrier too high, and a missed site too low. Searched twice as hard from another seed, 11 barriers under 2.8 eV moved by a mean of 7% (37% at worst). Higher ones are usually too high: 11 moved by a mean of 12% (39% at worst), mostly downwards. The RPA, at r²SCAN's structures, differed from 113 full shells' barriers by a mean of 4%, and VASP's r²SCAN from 14 barriers by 1%. In cells four times as large, 9 barriers at charge +1 moved by a mean of 1.4%, and 3 other saddles weren't found again. Real films have rarer and deeper traps, and other defects, than a few small cells do.", "film_alone": {"atoms_in_a_cell": {"O": 63, "Sn": 21, "Zn": 21}, "density_g_per_cm3": 6.42, "r²SCAN_permittivity_at_Γ_as_a_median_of_three_cells": {"static": 15.03, "optical": 4.12}, "gap_at_Γ_eV": {"r²SCAN": 1.27, "r²SCAN+rVV10": 1.23, "PBEsol": 0.72, "HSE06": 2.41, "DD-PBE0": 3.04}}, "definitions": "A cell's barrier is the highest top on the lowest chain of hops found that takes the guest from its lowest site to a site at least 10 Å away, and counts from the lowest site. The search, in r²SCAN, pulled the guest from the low sites in many directions, ran elastic bands between some of them, converged the saddles that mattered, and relaxed to both sides of each. The other methods were run only at the first site and r²SCAN's one or two highest tops, so they can miss their own highest. It's that atom's own barrier, with no field and no other defect. The charge is the whole cell's, and the barrier has no correction for its images. The film's strain energy is that of its atoms as they stand, with the guest taken away, over the untouched film. Its lasting change compares the last site with the first, each emptied and relaxed. Two of the film's atoms count as bonded up to 0.33 Å over their covalent radii's sum, unless both are Si, Ge, B or P and they share two or more N, O or C neighbours. A bond is listed as broken or made only if their distance also changes by over 0.5 Å, and a metal's contacts with metals, Si or Ge aren't listed.", "this_charge's_mean_energy_over_the_stablest_at_mid-gap_eV": {"r²SCAN": 0.0}, "mean_barrier_eV": {"r²SCAN": 3.32, "r²SCAN+rVV10": 3.35, "PBEsol": 3.42, "HSE06": 3.36, "DD-PBE0": 3.34}, "methods_spread_percent_of_r²SCAN's": 3, "methods_agree_on_the_cells'_order": true, "rates": {"about": "log₁₀ of the rate a second of such a move, from each method's mean barrier, with an assumed prefactor of 10¹³ a second, no field, and the film and the charge unchanged. An error of 0.2 eV is 1.5 powers of ten at 400 °C.", "100 °C": {"r²SCAN": -31.8, "r²SCAN+rVV10": -32.2, "PBEsol": -33.2, "HSE06": -32.4, "DD-PBE0": -32.1, "r²SCAN's_slowest_and_fastest_cells": [-39.3, -24.4]}, "400 °C": {"r²SCAN": -11.9, "r²SCAN+rVV10": -12.1, "PBEsol": -12.6, "HSE06": -12.2, "DD-PBE0": -12.0, "r²SCAN's_slowest_and_fastest_cells": [-16.0, -7.7]}}, "by_cell": {"cell 1": {"search": "12 paths that a learned potential proposed, 188 pulls and 13 bands met 130 sites and 41 converged saddles, in 9,241 force calls, of which the last 3,886 gained little or nothing.", "barrier_eV": {"r²SCAN": 2.77, "r²SCAN+rVV10": 2.77, "PBEsol": 2.43, "HSE06": 2.83, "DD-PBE0": 2.81}, "r²SCAN": {"lowest_site": {"film's_bonds_changed": "none", "neighbours_Å": "O 1.94, O 1.98, O 1.99, O 2.01, O 2.02, O 2.06", "guest's_Bader_charge_e": 1.84, "cell's_moment_μB": 3.0, "guest's_Hirshfeld_moment_μB": 2.7, "film's_strain_energy_eV": 4.38, "atoms_within_3.6_Å_of_the_guest_xyz": "O -1.46 0.35 1.22; O 1.14 -0.92 -1.33; O -0.17 -1.81 0.82; O 1.66 0.82 0.78; O -1.47 -0.68 -1.21; O -0.42 1.77 -0.97; Sn -2.31 -1.68 0.37; Sn -1.71 2.32 0.65; Sn 2.90 0.02 -0.79; Sn -0.21 -1.47 -2.77; Sn 1.28 -2.88 -0.05; O 2.69 -1.53 0.72; Sn -2.31 0.99 -2.18; O 0.61 -0.43 3.33; O -0.79 0.41 -3.44; Sn 2.40 0.01 2.63; O 2.42 1.48 -2.19"}, "highest_top": {"distance_from_the_lowest_site_Å": 6.4, "film's_bonds_changed_since_then": {"broken": {"Sn–O": 2, "Zn–O": 4}, "made": {"Zn–O": 3, "Sn–O": 1}}, "neighbours_Å": "O 1.81, O 1.93, O 1.96, O 1.98", "guest's_Bader_charge_e": 1.78, "cell's_moment_μB": 3.0, "guest's_Hirshfeld_moment_μB": 2.75, "highest_filled_level": {"over_the_film's_valence_edge_eV": 0.02, "share_on_the_guest": 0.6}, "film's_strain_energy_eV": 6.25, "atoms_within_3.6_Å_of_the_guest_xyz": "O -0.09 -0.66 1.68; O -0.89 1.69 -0.24; O -0.75 -0.43 -1.76; O 1.54 -1.12 -0.56; Zn 0.97 -1.17 -2.41; Zn -0.86 1.59 -2.27; Zn 0.70 -2.82 0.21; O -2.89 -0.56 0.06; O -1.14 -2.74 -0.37; Sn -2.66 1.28 0.59; O 1.16 1.93 2.17; Sn 1.31 0.09 2.95; Sn -2.26 -1.88 -1.70; O 0.95 1.68 -2.80; O 3.03 1.43 -0.77; O 2.94 -0.49 1.78; Sn 3.47 -0.54 -0.17"}, "hops": [{"top_eV": 2.68, "neighbours_at_the_top_Å": "O 1.82, O 1.88, O 1.92, O 1.99", "next_site_eV": 1.57, "neighbours_there_Å": "O 1.94, O 1.97, O 1.99, O 2.00, O 2.03, O 2.09, Zn 2.61", "guest_moves_Å": 2.8, "film's_largest_move_Å": 0.8, "lesser_sites_passed": 4}, {"top_eV": 2.6, "neighbours_at_the_top_Å": "O 1.88, O 1.94, O 1.98, O 2.04, O 2.35, O 2.49", "next_site_eV": 1.1, "neighbours_there_Å": "O 1.95, O 1.95, O 2.01, O 2.06, O 2.14, O 2.19", "guest_moves_Å": 2.8, "film's_largest_move_Å": 1.7, "lesser_sites_passed": 4}, {"top_eV": 2.77, "neighbours_at_the_top_Å": "O 1.81, O 1.93, O 1.96, O 1.98", "next_site_eV": 1.1, "neighbours_there_Å": "O 1.96, O 2.00, O 2.01, O 2.05, O 2.08, O 2.18", "guest_moves_Å": 2.7, "film's_largest_move_Å": 1.9, "lesser_sites_passed": 2}, {"top_eV": 2.74, "neighbours_at_the_top_Å": "O 1.83, O 1.86, O 1.95, O 2.16, O 2.32, Zn 2.63", "next_site_eV": 0.22, "neighbours_there_Å": "O 1.94, O 1.95, O 2.03, O 2.06, O 2.06, O 2.11", "guest_moves_Å": 2.4, "film's_largest_move_Å": 1.6, "lesser_sites_passed": 2}, {"top_eV": 1.3, "neighbours_at_the_top_Å": "O 1.83, O 1.85, O 1.94, O 1.95", "next_site_eV": 0.78, "neighbours_there_Å": "O 1.91, O 1.95, O 1.97, O 1.97, O 1.98", "guest_moves_Å": 1.2, "film's_largest_move_Å": 1.0}, {"top_eV": 1.89, "neighbours_at_the_top_Å": "O 1.89, O 1.94, O 2.01, O 2.26, O 2.35, O 2.42", "next_site_eV": 1.85, "neighbours_there_Å": "O 1.91, O 1.98, O 2.04, O 2.10, O 2.25, O 2.37", "guest_moves_Å": 1.6, "film's_largest_move_Å": 0.8, "lesser_sites_passed": 1}], "film's_bonds_changed_at_the_end": {"broken": {"Zn–O": 4, "Sn–O": 3}, "made": {"Sn–O": 1, "Zn–O": 3}}, "lasting_change_in_the_film_eV": 0.0}}, "cell 2": {"search": "10 paths that a learned potential proposed, 144 pulls and 14 bands met 168 sites and 36 converged saddles, in 11,616 force calls, of which the last 5,660 gained little or nothing.", "barrier_eV": {"r²SCAN+rVV10": 3.92, "PBEsol": 4.4, "HSE06": 3.89}, "r²SCAN": {"lowest_site": {"film's_bonds_changed": {"broken": {"Sn–O": 2, "Zn–O": 4}, "made": {"Sn–O": 1, "Zn–O": 3}}, "neighbours_Å": "O 1.72, O 1.75, O 1.90, O 1.99, O 1.99", "guest's_Bader_charge_e": 2.04, "cell's_moment_μB": 3.0, "guest's_Hirshfeld_moment_μB": 1.86, "film's_strain_energy_eV": 6.69, "atoms_within_3.6_Å_of_the_guest_xyz": "O -0.18 1.22 -1.20; O -1.41 -1.02 -0.14; O -0.80 0.93 1.45; O 1.83 0.35 0.71; O 0.84 -0.98 -1.52; Sn 2.85 -0.77 -1.19; Zn -2.90 -0.63 -1.36; Zn -1.14 2.92 -0.95; O 1.43 -1.89 2.25; Sn 2.45 2.31 0.02; O 0.66 3.33 -0.06; Zn -2.02 -2.67 0.71; Zn -0.30 2.76 2.01; Sn 0.66 -2.98 -1.56; Sn -0.64 1.12 -3.19; O 2.84 1.17 -1.63; Sn -2.82 1.38 1.65"}, "highest_top": {"distance_from_the_lowest_site_Å": 3.1, "film's_bonds_changed_since_then": {"broken": {"Sn–O": 1, "Zn–O": 5}, "made": {"Zn–O": 9}}, "neighbours_Å": "O 1.89, O 1.91, O 1.91, O 2.03", "guest's_Bader_charge_e": 1.76, "cell's_moment_μB": 3.0, "guest's_Hirshfeld_moment_μB": 2.72, "highest_filled_level": {"over_the_film's_valence_edge_eV": -0.16, "share_on_the_guest": 0.43}, "film's_strain_energy_eV": 5.78, "atoms_within_3.6_Å_of_the_guest_xyz": "O 0.05 1.70 -0.83; O 1.82 -0.53 -0.23; O -1.02 0.02 1.61; O -0.62 -1.93 -0.15; Zn 1.27 -2.16 0.62; Zn -2.43 -0.96 0.31; O -0.55 0.05 -2.91; Zn -1.12 -1.63 -2.25; Zn 1.06 0.98 -2.64; O -3.00 0.87 -0.05; O 0.93 -1.64 2.53; O 2.21 1.97 1.17; Zn 0.78 3.07 0.46; Sn -1.92 2.47 -0.89; Sn 3.40 0.79 0.12; O -1.09 3.21 0.83"}, "hops": [{"top_eV": 3.18, "neighbours_at_the_top_Å": "O 1.75, O 1.95, O 1.95, O 2.40, O 2.59, O 2.63", "next_site_eV": 2.2, "neighbours_there_Å": "O 1.78, O 1.93, O 2.00, O 2.02, O 2.20", "guest_moves_Å": 2.3, "film's_largest_move_Å": 3.0}, {"top_eV": 3.57, "neighbours_at_the_top_Å": "O 1.73, O 2.02, O 2.12, O 2.18, O 2.63", "next_site_eV": 2.15, "neighbours_there_Å": "O 1.84, O 1.91, O 1.98, O 2.03, O 2.23, Zn 2.49", "guest_moves_Å": 0.1, "film's_largest_move_Å": 1.6, "lesser_sites_passed": 1}, {"neighbours_at_the_top_Å": "O 1.89, O 1.91, O 1.91, O 2.03", "next_site_eV": 1.74, "neighbours_there_Å": "O 1.91, O 1.98, O 2.06, O 2.07, O 2.07, O 2.26", "guest_moves_Å": 2.4, "film's_largest_move_Å": 2.0, "lesser_sites_passed": 2}, {"top_eV": 2.92, "neighbours_at_the_top_Å": "O 1.79, O 1.92, O 1.92, O 2.28", "next_site_eV": 0.8, "neighbours_there_Å": "O 1.88, O 1.93, O 1.98, O 2.04, O 2.17, O 2.48", "guest_moves_Å": 2.1, "film's_largest_move_Å": 1.3, "lesser_sites_passed": 1}, {"top_eV": 1.96, "neighbours_at_the_top_Å": "O 1.90, O 1.94, O 2.00, O 2.07, O 2.17", "next_site_eV": 0.84, "neighbours_there_Å": "O 1.92, O 1.93, O 1.96, O 1.99, O 2.02", "guest_moves_Å": 2.0, "film's_largest_move_Å": 1.7, "lesser_sites_passed": 2}, {"top_eV": 3.68, "top_is": "the highest point of a pull or a band, as no saddle converged", "neighbours_at_the_top_Å": "O 1.71, O 1.72, O 1.90, O 1.90, Zn 2.41, O 2.60", "next_site_eV": 0.57, "neighbours_there_Å": "O 1.72, O 1.78, O 1.93, O 2.03, O 2.12, O 2.18", "guest_moves_Å": 4.6, "film's_largest_move_Å": 3.1, "lesser_sites_passed": 6}], "film's_bonds_changed_at_the_end": {"broken": {"Zn–O": 9, "Sn–O": 2}, "made": {"Sn–O": 2, "Zn–O": 9}}, "lasting_change_in_the_film_eV": -1.75}}}, "doubts": ["Some of these results are doubtful; see the notes after them."], "notes_on_the_results": {"doubts": ["At the highest top in cell 1, the program questions the state or energy in PBEsol (changed_orbitals).", "At the lowest site in cell 2, in r²SCAN, r²SCAN+rVV10, PBEsol, HSE06 and DD-PBE0, an electron lies in the film, away from the guest.", "At the lowest site in cell 2, the state in PBEsol has a moment of about 2 μB, but the structure was found with 3.", "At the lowest site in cell 2, the program questions the state or energy in PBEsol (changed_orbitals).", "At the lowest site in cell 2, the program questions the state or energy in HSE06 and DD-PBE0 (gap_may_close)."]}, "run_times": ["further relaxations at one charge, in r²SCAN at the searches' cutoff, in our DFT code, 2 runs (106 atoms): 136 to 154 s each on one H100.", "a stretch of the search for hops, in r²SCAN at the searches' cutoff, in our DFT code, 4 runs (106 atoms): 806 to 1,218 s each on one H100.", "searches for saddles and their ends with a learned potential, and not DFT, 4 runs (106 atoms): 272 to 721 s each on one shared H100.", "saddles from proposed paths, in r²SCAN at the searches' cutoff, in our DFT code, 2 runs (106 atoms): 491 to 580 s each on one H100.", "single points in r²SCAN, with the search for lower states, in our DFT code, 8 runs (105 to 106 atoms): 71 to 1,060 s each on 8 vCPUs (AMD EPYC 9755).", "single points in r²SCAN, then r²SCAN+rVV10, then PBEsol, with the search for lower states, in our DFT code, 6 runs (106 atoms): 246 to 515 s each on 8 vCPUs (AMD EPYC 9755).", "single points in HSE06, then DD-PBE0, with the search for lower states, in our DFT code, 6 runs (106 atoms): 34 to 48 s each on one H100.", "relaxations of the film with the guest taken out, in r²SCAN at the searches' cutoff, in our DFT code, 2 runs (105 atoms): 718 to 1,025 s each on 4 vCPUs (AMD EPYC 9755).", "bands that could complete a lower chain, in r²SCAN at the searches' cutoff, in our DFT code (106 atoms): 162 s on one H100."]}